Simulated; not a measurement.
{"formula": "RuO2", "space_group": "Pa-3", "property": "relaxed structure and ground state", "method": {"name": "rev-vdW-DF2", "program": "VASP 6.6.1", "in_general": "The crystal is relaxed with density functional theory in VASP, a plane-wave PAW code, using rev-vdW-DF2, a nonlocal van der Waals functional, with spin. DFT starts from a learned potential's guess (PET-MAD or PET-OMat) where that lies near the starting structure, and from the starting structure too where the guess goes far. A few collinear magnetic orders are tried wherever a moment survives, and the relaxation keeps the starting symmetry unless such an order lowers it. All this is at 0 K, for perfectly ordered crystals, without zero-point energy, spin–orbit coupling or a Hubbard U. VASP gives the energies, forces and stresses, and our own optimiser moves the atoms and the cell, with the stress corrected for the finite cutoff."}, "values": {"volume_Å3_per_atom": 9.52, "density_g_per_cm3": 7.74, "formation_energy_eV_per_atom": -1.139, "band_gap_eV": 0.0, "magnetic_order": "none"}, "structure": {"cell": {"a": 4.852}, "sites": [["Ru", "4a", 0, 0, 0], ["O", "8c", 0.3514, 0.3514, 0.3514]], "relaxed_in": "rev-vdW-DF2", "starting_structure": "a calculated one from the Materials Project", "before_relaxation": {"space_group": "Pa-3", "cell": {"a": 4.842}, "sites": [["Ru", "4a", 0, 0, 0], ["O", "8c", 0.3509, 0.3509, 0.3509]]}}, "notes_on_the_results": {"notes": ["Relaxed RuO₂: space group Pa-3, 12 atoms in the primitive cell, 9.52 Å³ per atom, 7.74 g/cm³", "Neighbours: Ru has 6 O at 1.99 Å [RuO₆ octahedron, angles 82 to 98°]. O has 3 Ru at 1.99 Å. The shortest Ru–Ru distance is 3.43 Å.", "Formation energy: −1.139 eV per atom, from hcp Ru (space group P6_3/mmc) and O₂ molecules.", "Magnetism: no moments. No lower state came from starting with parallel or opposed spins.", "Band gap (rev-vdW-DF2): none, so it is a metal. The density of states at the Fermi level, averaged over about 0.1 eV, is 0.47 per eV per atom."]}, "run_times": {"this_calculation": ["VASP, rev-vdW-DF2 single point, 6 runs (12 atoms): from 25 s (128 k-points, light settings) to 7.7 min (432 k-points) on 16 vCPUs, summing to 13 min.", "VASP, rev-vdW-DF2 single point, 3 runs (24 atoms, spin-polarised, light settings): from 1.7 min (4×4×4 k-mesh) to 4.1 min (64 k-points) on 32 vCPUs, summing to 8.4 min.", "The learned potential PET-OMat, finite-difference Hessian to precondition DFT's relaxation (12 atoms): 11 s on 4 vCPUs (Intel Xeon).", "VASP, rev-vdW-DF2 relaxation (12 atoms, 250 k-points, 3 steps): 1.7 min on 16 vCPUs (AMD EPYC).", "VASP, rev-vdW-DF2 single point with band energies (12 atoms, 432 k-points, bands at 69 k-points): 97 s on 16 vCPUs (AMD EPYC).", "Together these used 8.8 vCPU-hours."]}}